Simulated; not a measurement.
{"formula": "SiC", "space_group": "P6_3mc", "property": "point defect", "of": {"defect": "Ti on Si's site", "site": ["Si", "2b", "1/3", "2/3", 0.3751]}, "method": {"name": "r²SCAN supercell at one k-point, searched from several starting structures in PBEsol, corrected for its size, and set against HSE06's band edges, with the energies of the states that are stable or nearly so from a larger supercell of 304 atoms", "program": "VASP 6.6.1, with our DFT code for the band edges and the permittivity, and pydefect 0.10.1 for the correction", "known_error": "This sort of defect wasn't checked systematically, but donors' levels deeper than 0.1 eV were 0.4 eV from measured ones on average, and anion vacancies' 0.6 eV; formation energies were 0.5 eV off for Schottky and Frenkel pairs, nearly all in halides, and a like calculation of neutral oxygen vacancies was 0.8 eV off; those tests had no larger supercell."}, "notes": ["Where Ti has a partly filled d or f shell, its levels are less sure, since r²SCAN misplaces such a shell.", "The remaining notes are on the crystal's structure and ground state.", "The gap in r²SCAN is typically 20 to 30% too narrow, by our tests."], "caution": "The crystal's structure or ground state is in some doubt; see the notes after the results.", "structure": {"cell": {"a": 3.079, "c": 20.137}, "sites": [["Si", "2a", 0, 0, 0], ["Si", "2b", "1/3", "2/3", 0.1249], ["Si", "2b", "1/3", "2/3", 0.3751], ["Si", "2b", "1/3", "2/3", 0.75], ["C", "2a", 0, 0, 0.0938], ["C", "2b", "1/3", "2/3", 0.2186], ["C", "2b", "1/3", "2/3", 0.4688], ["C", "2b", "1/3", "2/3", 0.844]], "relaxed_in": "r²SCAN", "starting_structure": "a measured one from the Crystallography Open Database"}, "values": {"host_band_gap_eV": 2.66, "stable_charges": [0], "transition_levels": [], "formation_energy_with_fermi_level_at_valence_band_top_eV": {"0": 2.34, "-1": 5.32}, "formation_energy_with_fermi_level_in_mid_gap_eV": 2.34, "growth_for_these_energies": {"favours_the_defect": "most", "chemical_potentials_from_elements_at_0_K_eV": {"Ti": -1.5, "Si": -0.14}, "in_equilibrium_with": ["solid TiC from the Materials Project"]}}, "ground_state": {"method": "r²SCAN", "program": "our DFT code", "energy_above_hull_meV_per_atom": 0, "magnetic_order": "none"}, "notes_on_the_results": {"notes": ["Charges from +2 to −2 were calculated, in a supercell of 144 atoms whose images lie 9.2 Å apart. There, at one mean-value k-point, away from Γ, VASP relaxed 48 defect structures with PBEsol, and then, with r²SCAN, the best at each charge that the defect held. A relaxation stops, often at its first step in the second functional, once it is predicted to gain under 4 meV more in the first or 8 meV in the second, and that gain is counted. One that runs out of steps may have up to 50 meV left. The size correction (after Kumagai and Oba) uses a static permittivity of 9.8 to 10.1 by axis. Each of three sites of Si had its own search through the charges. The numbers here are for the site Si3, on which the defect costs least in r²SCAN, to within 0.1 eV, in mid-gap. Of the four sites that Si has, only three were calculated.", "Aligned by the mean electrostatic potential, HSE06's valence-band top lies 0.49 eV below r²SCAN's, and its conduction-band bottom 0.02 eV above r²SCAN's, whose gap is 2.14 eV with the supercell's settings. Unless it is said below, a deep level stays put while those edges move, so its depth changes by that edge's shift.", "With r²SCAN, VASP also relaxed the states that are stable or nearly so in a larger supercell, of 304 atoms whose images lie 13.4 Å apart, and corrected them likewise. That changed their energies by +0.11 eV at 0. The results include those changes, while the structures and any other state's energy are the first cell's. Counting from the valence-band top, the first cell alone gave no level in the gap. A still larger cell might move the formation energy by up to as much again, either way.", "The defect is neutral at every Fermi level, with no level in the gap. No negative state was found to be stable in the gap (though the crossing (0/−1) lies only 0.32 eV inside the conduction band).", "At a charge of 0, it has 4 C at 1.99 to 2.03 Å, where Si had 4 C at 1.89 Å.", "The levels on the other sites are only for information, and are from r²SCAN's energies in the first supercell, counted from HSE06's valence-band top. On Si2 it costs 0.09 eV more in mid-gap, and has no level in the gap. On Si4 it costs 0.10 eV more in mid-gap, and has no level in the gap.", "At a charge of −1, where it isn't stable, the last carriers may be the band's own, which only so small a cell holds near the defect. An electron that might trap itself beside it wasn't sought. Only the nearest neighbours are listed, so longer bonds may be left out. An element's sites are numbered in the order in which the structure lists them. HSE06 often makes so wide a gap too narrow, by a few tenths of an eV or, in the widest, by over 2 eV, so levels may lie further from one edge or both than is given, and one just inside the true gap may be missed. The edges' error also passes into the formation energies of charged states, and of those with a shallow or localised carrier.", "The remaining notes are on the crystal's structure and ground state.", "One structure of this formula that might lie lower, SiC (a second form in space group R3m, with 98 atoms in its primitive cell), went uncalculated, so the energy above the hull may be too low."]}, "run_times": {"this_property": ["Our DFT code, r²SCAN single point (16 atoms, 128 k-points): 8 s on 4 vCPUs (AMD EPYC).", "Our DFT code, HSE06 single point (16 atoms, 128 k-points): 29 s on 16 vCPUs (AMD EPYC).", "Our DFT code, r²SCAN single point with band energies (16 atoms, 200 k-points, bands at 4 k-points): 8 s on 4 vCPUs (AMD EPYC).", "Our DFT code, r²SCAN DFPT Γ-point phonons, permittivity and Born charges with their ground state (16 atoms, 128 k-points, further k-points of its own for the field's response): 30 s on 16 vCPUs (AMD EPYC).", "pydefect, finite-size charge corrections, 55 runs: 2 to 13 s each on 4 vCPUs, summing to 3.3 min.", "Its runs, timed or not, include those on the perfect crystal, and any on an element, but not those behind its hull of competing phases."]}}